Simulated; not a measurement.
{"formula": "Mn2Ga5", "space_group": "P4/mbm", "property": "surface energy and work function", "of": {"face": "(1 1 0)", "termination": "MnGa2, with 2 Ga at 0.80 Å beneath it as cut"}, "method": {"name": "r²SCAN on a slab", "program": "dft", "known_error": "In our r²SCAN tests on four faces of Fe and Ni, work functions were 0.25 to 1.0 eV too low, and Fe's mean surface energy matched measurement; other magnets' are untested."}, "notes": ["The slab was started in the crystal's magnetic order, and no other was tried at the face.", "The surface stress is rough: in our test on one face of a metal, it went from 0.8 to 1.9 N/m with the mesh and the thickness.", "The moments are sizes, for each element's outermost atoms, however deep those lie. Each is within a sphere whose radius is about 0.4 of its atom's shortest bond, so a change in that bond at the face changes the value by that alone.", "The cut breaks 23.9 Mn–Ga (2.64 Å) and 11.9 Ga–Ga (2.68 Å) bonds per nm², for the two new faces together.", "The slab is bare and stoichiometric. A learned potential (PET-OMat) chose its cut and starting positions, from which r²SCAN relaxed it. A reconstruction may have been missed, and no other thickness was tried.", "The remaining notes are on the crystal's structure and ground state.", "r²SCAN can give a metal moments that are too large, or that the real one lacks, and can choose the wrong order."], "caution": "The crystal's structure or ground state is in some doubt; see the notes after the results.", "values": {"surface_energy_J_per_m2": 1.08, "work_function_eV": 4.41, "tensile_surface_stress_averaged_over_directions_N_per_m": 0.9, "outer_atoms_move_out_from_slab_middle_A": {"Mn": -0.08, "Ga": 0.32}, "moment_within_spheres_of_topmost_atoms_μB": {"Mn": 3.74}, "their_moment_within_spheres_in_the_crystal_μB": {"Mn": 2.87}}, "structure": {"cell": {"a": 8.782, "c": 2.696}, "sites": [["Mn", "4g", 0.1793, 0.6793, 0], ["Ga", "2c", 0, 0.5, 0.5], ["Ga", "8j", 0.0639, 0.2064, 0.5]], "relaxed_in": "r²SCAN", "starting_structure": "a measured one from the Crystallography Open Database", "slab": {"atoms": 28, "thickness_A": 12.4, "surface_cell": {"a": 2.7, "b": 12.42, "gamma": 90.0}}}, "ground_state": {"method": "r²SCAN", "program": "dft", "energy_above_hull_meV_per_atom": 18, "magnetic_order": "ferromagnetic", "kind_of_order_is_decided_in_this_method": false}, "notes_on_the_results": {"notes": ["The remaining notes are on the crystal's structure and ground state.", "The magnetic order is undecided, since the lowest states are too close to rank with confidence."]}, "run_times": {"this_property": ["The learned potential PET-OMat, first guess at the structure, which DFT may not use (14 atoms): 8 s on 4 vCPUs (AMD EPYC).", "The learned potential PET-OMat, screening and relaxations of candidate slabs, 4 runs (at most 96 atoms): from 50 s (1 face) to 2.9 min (10 faces) on 16 vCPUs, summing to 5.8 min.", "r²SCAN relaxation in a fixed cell, 4 runs (spin-polarised, cell with vacuum): from 52 s (28 atoms, 42 k-points, 5 steps) to 5.6 min (56 atoms, 28 k-points, 7 steps) on 16 vCPUs (AMD EPYC), summing to 13 min.", "r²SCAN single point, 8 runs (spin-polarised): from 44 s (14 atoms, 1,176 k-points) to 4.5 min (56 atoms, 84 k-points, cell with vacuum) on 16 vCPUs (AMD EPYC), summing to 17 min.", "Together these used 9.5 vCPU-hours.", "These runs were for 4 cuts of its faces together."]}}